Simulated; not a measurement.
{"formula": "Hg2As3Br", "space_group": "C2/c", "property": "point defect", "of": {"defect": "Te on Br's site"}, "method": {"name": "HSE06 supercell at one k-point, with the atoms held where r²SCAN+rVV10 left them after a search in PBEsol, and corrected for its size", "program": "VASP 6.6.1, with our DFT code for the band gap and the permittivities, and pydefect 0.10.1 for the correction"}, "notes": ["Charges from +3 to −1 were calculated, in a supercell of 48 atoms whose images lie 10.6 Å apart. There, at one mean-value k-point, away from Γ, VASP relaxed 18 defect structures with PBEsol, and then, with r²SCAN+rVV10, the best at each charge that the defect held. A relaxation stops, often at its first step in the second functional, once it is predicted to gain under 4 meV more in the first or 8 meV in the second, and that gain is counted. One that runs out of steps may have up to 50 meV left. The size correction (after Kumagai and Oba) uses a static permittivity of 18 to 21 by axis.", "VASP then ran HSE06 on four of the defect's structures and on the perfect cell, with the atoms held. Those are the states that were stable in r²SCAN or might become so, and the hybrid hasn't tested any other charge. The valence-band top is the perfect cell's highest level, moved by r²SCAN's step from its k-point to the true top, and the gap of 1.5 eV is HSE06's by our DFT code. These values leave out spin–orbit coupling, which hardly changes the ground state's gap.", "The remaining notes are on the crystal's structure and ground state.", "Without spin–orbit coupling, a narrow gap in r²SCAN+rVV10 of a compound of Sb, Te, Hg or Tl can be too wide as well as too narrow."], "caution": "Some of these results are doubtful; see the notes after them.", "structure": {"cell": {"a": 8.121, "b": 9.32, "c": 8.171, "beta": 99.25}, "sites": [["Hg", "8f", 0.2213, 0.1321, 0.1538], ["As", "4e", 0, 0.295, 0.25], ["As", "8f", 0.1292, 0.4387, 0.4855], ["Br", "4e", 0, 0.8653, 0.25]], "relaxed_in": "r²SCAN+rVV10", "starting_structure": "a calculated one from the Materials Project"}, "values": {"host_band_gap_eV": 1.46, "stable_charges": null, "transition_levels": [{"charges": "+3/+2", "above_valence_band_eV": null, "below_conduction_band_eV": null}, {"charges": "+2/-1", "above_valence_band_eV": null, "below_conduction_band_eV": null}]}, "ground_state": {"method": "r²SCAN+rVV10", "program": "our DFT code", "energy_above_hull_meV_per_atom": 0, "magnetic_order": "none"}, "notes_on_the_results": {"notes": ["As the Fermi level rises through the gap, the defect's charge seems to go from +3 to +2, then −1. (+3/+2) isn't settled, and came out 0.21 eV above the valence-band top and 1.25 eV below the conduction-band bottom. (+2/−1) isn't settled: at a charge of 0, the search for a trapped hole found only one that is spread over many atoms, whose depth this method can't give. Whatever that state's energy, the charges +1 and −1 cross 0.32 eV above the valence-band top and 1.14 eV below the conduction-band bottom, so the acceptor level is at least that deep. The charge of +2 may not be stable at all, since the state at a charge of 0 may lie lower.", "Counting from the valence-band top, the study from r²SCAN+rVV10's energies, in the same gap, has (+1/−1) unsettled at 0.33 eV. Not all of that study's levels are settled.", "At a charge of −1, it has 6 Hg at 2.93 to 3.56 Å and 1 As at 3.79 Å, where Br had 6 Hg at 3.15 to 3.49 Å and 2 As at 3.81 Å (of which 1 As is now 4.03 Å away). At a charge of +2, with one unpaired electron and 54% of the atoms' spin on one Te, it has 2 As at 2.63 to 3.43 Å and 2 Hg at 2.79 to 3.37 Å, where Br had 6 Hg at 3.15 to 3.49 Å and 2 As at 3.81 Å (of which 4 Hg are now 3.95 to 4.42 Å away and 1 As is now 5.23 Å away), and lies 1.6 Å off the site, and one As atom has moved 0.9 Å off its site. At a charge of +3, it has 2 As at 2.63 to 3.59 Å, 1 Br at 2.63 Å and 2 Hg at 2.82 to 3.52 Å, where Br had 6 Hg at 3.15 to 3.49 Å and 2 As at 3.81 Å (of which 4 Hg are now 4.31 to 4.80 Å away and 1 As is now 5.69 Å away), and lies 2.0 Å off the site, and one Hg atom has moved 1.0 Å away from the defect's site.", "That near the valence-band top, and at so high a charge, (+3/+2) may not lie in the gap at all, given the error of the correction for the cell's size.", "These further numbers aren't settled. By HSE06's own states, at +3, +2, +1 and −1, (+2/−1) lies 0.33 eV above the valence-band top.", "At a charge of +3 it has moved so far that it is really an interstitial beside a vacancy. Only the nearest neighbours are listed, so longer bonds may be left out.", "In r²SCAN another spin lay about as low at a charge of +1. The hybrid wasn't run with that spin, so such a charge may be more stable than it seems here.", "The remaining notes are on the crystal's structure and ground state.", "Learned potentials relaxed some other structures of this formula and put them higher, and DFT didn't calculate them, so one may still be lower."], "on_the_method": {"known_error": "Only two deep acceptors' levels were checked, which were 0.06 and 0.13 eV deeper than measured."}}, "run_times": {"this_property": ["Our DFT code, r²SCAN single point, 2 runs (12 atoms): 11 s (32 k-points) and 27 s (147 k-points) on 4 vCPUs (AMD EPYC).", "Our DFT code, r²SCAN single point with band energies, 3 runs (12 atoms, 32 k-points): from 8 s (bands at 55 k-points) to 11 s (bands at 72 k-points) on 16 vCPUs (AMD EPYC), summing to 28 s.", "Our DFT code, HSE06 single point with band energies (12 atoms, 63 k-points, bands at 8 k-points): 3.6 min on 16 vCPUs (AMD EPYC).", "Our DFT code, r²SCAN single point with band energies (12 atoms, 75 k-points, bands at 4 k-points): 18 s on 4 vCPUs (Intel Xeon).", "Our DFT code, r²SCAN DFPT Γ-point phonons, permittivity and Born charges with their ground state (12 atoms, 75 k-points, further k-points of its own for the field's response): 3.1 min on 16 vCPUs (Intel Xeon).", "pydefect, finite-size charge corrections, 24 runs: 1 to 3 s each on 4 vCPUs, summing to 48 s.", "Its runs, timed or not, include those on the perfect crystal, and the semilocal search for the defect's structures."]}}